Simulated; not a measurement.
{"film": "amorphous In–Ga–Zn oxide (In:Ga:Zn = 2:3:1)", "defect": "two H in an oxygen vacancy", "method": "Plane-wave PAW DFT in VASP 6.6.1, with the potentials In_d, Ga_d_GW, Zn, O and H, at 450 eV, in a periodic amorphous cell of about 72 metal atoms, made self-consistent at the one k-point (¼, ¼, ¼). Each run begins with a rough one in PBEsol, which in a charged cell gives a BRMIX warning, as it starts from neutral atoms. Every run is a single point at a structure that r²SCAN relaxed in our DFT code, in a cell that a learned potential had quenched. A defect's structure is a minimum from a search about one site. It needn't be the lowest there, nor its charge the stable one. The cell has one defect for about 100 O, and a uniform background cancels any charge. Its O are matched to the perfect film's by the least movement, which also names any vacant site, and a distance from the defect is from the nearest of that site and its H. r²SCAN and LAK are meta-GGAs, and HSE06 is a screened hybrid. A shift is a core electron's binding energy, as XPS sees it, less its element's mean in the perfect cell. An initial-state shift has no hole, and is that of the depth of r²SCAN's 1s level, for the metals too. A shift with the hole comes from the cost in total energy of taking an electron from one atom's O 1s, In 3d, Ga 2p or Zn 2p shell and out of the cell, while the valence electrons relax, without spin, and the atoms and the other core electrons are held. That cost less the 1s level's depth is set against its mean over eight O, or two atoms of that metal, drawn at random from the perfect cell, and the difference is added to the initial-state shift. A defect's cell is aligned with the perfect one on the levels of the half of the atoms that lie furthest from the defect. The atoms described are any hydroxyl's O, the nearest metal to any H on metal and, where electrons are trapped, the nearby metal or pair of metals whose spheres gain most s electrons in r²SCAN. Beside an H, those must also match the metals that hold the electrons in our DFT code. If that leaves no O or no metal, the most changed one is added, which is that within 4 Å whose 1s level the defect moves most, up or down. In, Ga and Zn count as bonded to O within 2.65, 2.35 and 2.5 Å, and to H within 2.45, 2.2 and 2.25, and H to O within 1.3.", "film's_making": "The film is modelled by 8 cubic, periodic and stoichiometric cells of 174 atoms, with no surface and no hydrogen of their own. A learned potential cooled each from a melt, at 10 K/ps from 1,900 to 700 K, at no pressure. r²SCAN relaxed the cells to zero pressure, though a cube keeps a shear stress of about 1 GPa, and aged them: it put a vacancy (neutral, and +2) or a proton at each O, or a hydride beside each metal atom, relaxed, undid that and relaxed again, and kept any form that was over 0.04 eV lower with no O–O or metal–metal bond. A wider search can still find lower ones. A sputtered or ALD film isn't made so, and its structure may differ.", "known_errors": "An initial-state shift can have the wrong sign beside a defect: in our first 450 or so defects, r²SCAN's hole added 0.4 to 1.0 eV at a hydroxyl, and took 0.3 to 1.0 eV from a metal with trapped electrons, 0.2 ± 0.1 from a hydride's metal and 0.1 ± 0.2 from an O beside a vacancy. Beside a charged defect that was alone, with no free carriers, the shifts would be roughly 0.2 eV higher for each positive charge and lower for each negative one, which can be 100% of them, and that isn't added. The few drawn atoms leave the zero of the shifts with a hole unsure by about 0.04 eV, or 8% of a shift of 0.5 eV. In five defects' cells, a cutoff of 600 eV or four k-points moved r²SCAN's shifts by at most 0.01 eV, or 2% of their mean size. Between gases, such shifts were within about 5% of those of PySCF with all electrons, though each metal had only two or three gases. No larger cell was tried, and no second code has repeated a film.", "lab_check": "Against hydroxyls' measured O 1s shifts in eight crystalline hydroxides and oxyhydroxides, r²SCAN's were 14% (0.16 eV) off on average, mostly too small, which passes our bar of 25%. LAK's and HSE06's were 12% off. In amorphous InGaZnO₄, ZnGa₂O₄ and ZnAl₂O₄, seven separations of O 1s from a metal's line, less the same in that metal's own oxide, were 92% (0.23 eV) off in r²SCAN, which misses that bar, though the sources themselves scatter by 0.1 to 0.3 eV. The shifts of metal–metal bonds in GaSe and InSe had the right sign and were 33% too small, but are too few for a test. No shift at a vacancy or a hydride was checked.", "series": "XPS shifts: pairs of H in oxygen vacancies in amorphous In–Ga–Zn oxide (In:Ga:Zn = 2:3:1)", "cell": {"name": "cell 3, site 127", "atoms_with_no_defect": "In24 Ga36 Zn12 O102", "side_Å": 12.95, "film's_density_g/cm³": 5.81}, "charge": "+2", "hydrogen_is": "one H on metal and a hydroxyl", "metals_about_the_vacant_site_in_the_perfect_film": "InGa2Zn", "atoms_within_4_Å_of_the_defect_or_described_below,_by_their_numbers_in_this_cell,_xyz_in_Å": "the vacant site: 0.03 0.07 0.41; H 173: 0.00 0.00 0.00; H 174: 2.58 0.77 3.13; O 72: 3.01 -0.09 3.24; Ga 44: -1.56 0.01 -0.45; In 4: 1.46 -1.24 -1.01; Ga 37: 0.06 2.07 1.55; Ga 40: 1.84 -1.36 4.03; O 92: -1.31 2.32 0.34; O 126: -0.21 0.91 2.90; In 15: 4.80 0.30 4.55; O 88: 4.46 2.34 4.32; O 158: -2.60 0.26 1.11; O 82: 1.90 3.39 3.68; O 86: 0.31 -2.76 -0.12; Zn 67: -0.82 -0.92 2.88; O 87: 0.05 -1.04 -2.61; Zn 62: 4.18 -0.92 1.50; O 153: 2.53 0.56 -1.22; O 171: -1.92 1.09 -1.96; O 143: -2.47 -1.55 -0.77; O 75: 1.72 2.59 0.84; O 140: 1.05 -0.52 5.43; O 166: 0.51 2.30 -2.02; O 74: 0.79 -2.03 2.71; O 154: 5.70 -0.11 2.61; Ga 29: 2.04 2.36 -1.05; O 103: 2.74 -1.94 0.58; Ga 50: -1.11 2.90 -1.45; Ga 51: 2.37 3.98 1.94; Ga 39: 3.29 3.75 4.93; Ga 24: 1.37 -3.20 1.33; In 2: -0.14 0.77 -3.57; O 142: 3.93 0.41 -6.43; O 78: 2.99 -2.61 4.68; In 6: -1.44 -3.40 -0.97; Ga 46: -3.31 2.03 0.94", "atoms": [{"line": "O 1s of atom 72", "is": "a hydroxyl's O", "neighbours_(and_how_many_O_each_metal_has)": "Ga at 1.90 Å (4 O), In at 2.25 Å (6 O), Zn at 2.25 Å (5 O); H at 0.970 Å", "from_the_defect_Å": 0.97, "in_the_perfect_film": "Ga at 1.82 Å (4 O), Zn at 1.99 Å (5 O), In at 2.08 Å (6 O)", "moved_from_there_Å": 0.19, "initial-state_shift_in_r²SCAN_eV": 1.59, "of_which_the_change_from_the_perfect_film_eV": 2.14, "shift_with_the_hole_eV": {"r²SCAN": 2.36, "LAK": 2.48, "HSE06": 2.42}}, {"line": "Ga 2p of atom 44", "is": "the nearest metal to an H on metal", "neighbours": "O at 1.84, 1.89 and 1.90 Å; H at 1.62 Å; nearest metal Ga at 3.01 Å", "from_the_defect_Å": 1.62, "in_the_perfect_film": "O at 1.83, 1.88, 1.88 and 1.88 Å; nearest metal Ga at 3.01 Å", "moved_from_there_Å": 0.1, "initial-state_shift_in_r²SCAN_eV": 0.14, "of_which_the_change_from_the_perfect_film_eV": 0.23, "shift_with_the_hole_eV": {"r²SCAN": -0.04, "LAK": -0.01, "HSE06": -0.06}}], "other_atoms_within_4_Å": {"columns": "the atom (and its neighbours), its distance from the defect in Å, its initial-state shift in r²SCAN, and the change in that from the perfect film, in eV", "rows": ["In 4 (5 O and 1 H, was 6 O) 2.16 0.24 0.47", "Ga 37 (4 O, was 5 O) 2.30 0.62 0.38", "Ga 40 (4 O) 2.43 0.09 0.67", "O 92 (Ga4) 2.62 0.39 0.23", "O 126 (Ga2Zn) 2.64 0.69 0.59", "In 15 (6 O) 2.67 0.24 0.40", "O 88 (InGa2) 2.73 -0.44 0.10", "O 158 (InGa2) 2.73 -0.31 0.23", "O 82 (Ga3) 2.76 0.73 0.26", "O 86 (In2Ga) 2.78 -0.24 0.22", "Zn 67 (4 O) 2.80 0.33 0.31", "O 87 (In2Ga) 2.81 0.06 0.10", "Zn 62 (5 O) 2.84 -0.02 0.50", "O 153 (InGa2) 2.87 0.46 0.23", "O 171 (InGa3) 2.95 0.27 -0.03", "O 143 (In2Ga) 3.02 -0.46 0.04", "O 75 (Ga3) 3.05 1.24 0.42", "O 140 (Ga2Zn) 3.05 0.06 0.24", "O 166 (InGa2) 3.10 -0.06 0.01", "O 74 (Ga2Zn) 3.21 0.26 0.35", "O 154 (In2GaZn) 3.28 -0.30 0.25", "Ga 29 (4 O) 3.29 0.31 0.17", "O 103 (InGaZn2) 3.37 0.22 0.36", "Ga 50 (5 O) 3.43 0.19 -0.01", "Ga 51 (4 O) 3.43 0.76 0.21", "Ga 39 (5 O) 3.56 -0.08 0.08", "Ga 24 (5 O) 3.65 -0.02 0.30", "In 2 (6 O) 3.66 -0.29 0.08", "O 142 (In2Zn) 3.67 -0.46 0.10", "O 78 (Ga2Zn) 3.74 0.31 0.46", "In 6 (6 O) 3.82 -0.53 0.00", "Ga 46 (5 O) 3.91 -0.34 0.17"]}, "initial-state_shifts_in_r²SCAN_of_the_cell's_100_O_other_than_a_hydroxyl's": {"mean_change_from_the_perfect_film_of_the_18_within_4_Å_eV": 0.23, "greatest_eV": {"here": 1.24, "at_the_same_sites_in_the_perfect_film": 0.82}, "number_over_+0.8_eV": {"here": 3, "at_the_same_sites_in_the_perfect_film": 3}}, "rough_addition_to_the_shifts_beside_the_defect_if_it_were_alone,_with_no_background_or_free_carriers,_as_a_point_charge_in_the_film's_calculated_static_permittivity_eV": 0.41, "mean_seconds_for_one_hole_on_16_vCPUs,_with_the_last_two_starting_from_r²SCAN's_orbitals": {"the start in PBEsol": 260, "r²SCAN": 376, "LAK": 484, "HSE06": 3164}, "run_times": ["r²SCAN ground state, with core levels and field gradients, in VASP, 2 runs (174 to 175 atoms): 675 to 784 s each on 16 vCPUs (AMD EPYC, Intel Xeon).", "single points with a core hole in r²SCAN, then LAK, then HSE06, in VASP, 2 runs (175 atoms): 3,905 to 4,667 s each on 16 vCPUs (AMD EPYC).", "LAK ground state, with core levels and field gradients, in VASP (175 atoms): 593 s on 16 vCPUs (Intel Xeon).", "HSE06 ground state, with core levels and field gradients, in VASP (175 atoms): 3,708 s on 16 vCPUs (AMD EPYC)."]}